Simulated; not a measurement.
{"material": "amorphous SiO₂/largely crystalline HfO₂ with an oxide layer of Al, at 10.9×10¹⁴ cations/cm²", "family": "thinner and thicker dipole layers between amorphous silica and largely crystalline hafnia", "design": {"dopant": "Al", "codopant": null, "share": 50, "cations": 12}, "added_cations_1e14_per_cm2": {"Al": 10.88}, "method": "Learned potentials made this structure. NEP89 quenched the two films, and PET-MAD relaxed them, and then, with every mass set to 25 u, melted the middle of the stack at 5000 K, held it at 3200 K for 4.5 ps, cooled it to 1400 K in 9 ps and then to 100 K, and relaxed it. r²SCAN at 500 eV (PAW, Γ point, dipole correction) then relaxed it for up to 12 steps, towards 0.12 eV/Å. Atoms tagged 0 stayed where the potentials put them, and those tagged 2 moved as one body. The undoped stacks' and crystalline oxides' values were calculated beforehand in the DFT code, with the same PAW files. A threshold shift is the vacuum step of a blank, which is the same stack with a layer of HfO₂, less this stack's. The blank's layer has as many cations as this one. What HSE06 adds to the blank is taken from a blank with eight. No cell was tested for whether bonds still join the silica to the hafnia.", "check_against_measurements": "At this dose the method failed its check. With La, Al and Y, mean shifts from the blank were 0.37 V off, where predicting no shift gives 0.29, though the three came out in the measured order. From the stack with no layer, which wasn't the check's zero, they were 0.20 V off. The measured values were interpolated or scaled from other doses, and the other elements and quantities are unchecked at this one. Measured with Al alone, in other stacks: +40 mV for each 10¹⁴/cm² (Suarez-Segovia et al., IEEE Electron Device Letters), and +0.12 V for 0.56 nm of its oxide (Zheng et al., IEEE Transactions on Electron Devices, 2022).", "limits": "There is no silicon channel, gate metal or fixed charge, and the layer was put at the interface by hand. The potentials have no explicit long-range electrostatics. PET-MAD's energies favour large dipoles more than r²SCAN's do, so it probably exaggerates differences between layers. The slab's free faces can set its gap. The melt's height is fixed by an assumed volume for each oxide, which the added thickness mostly repeats.", "note": "This is one small glass. Its step scatters from glass to glass by 0.6 to 1.2 V, depending on the layer, so only the mean of many is a prediction. A state's shares are as the DFT code divides it among the atoms, and another division would give other shares.", "zero_of_the_shifts": "The blank only adds HfO₂ to HfO₂, which should shift nothing, yet its vacuum step lies 0.41 ± 0.05 V from that of the stack with no layer, for an unknown cause. So the zero of these shifts is unsure by about that much, and those from the blank were mostly more negative than the measured ones.", "threshold_shift_of_all_cells_V": {"mean": 0.295, "standard_error": 0.088, "cells": 125, "mean_from_the_stack_with_no_layer": 0.718}, "r2SCAN": {"vacuum_step_hafnia_less_silica_eV": -2.438, "slab_gap_eV": 4.069, "highest_filled_state_shares": {"O": 0.94, "Si": 0.0, "Hf": 0.01, "Al": 0.05}, "lowest_empty_state_shares": {"O": 0.39, "Si": 0.0, "Hf": 0.61, "Al": 0.0}, "threshold_shift_V": 1.039, "largest_force_left_eV_per_angstrom": 0.802, "dopants": {"Al": {"effective_coordination_number": 4.2, "oxygen_bond_angstrom": 1.806, "share_of_its_oxygens_on_Si": 0.13, "share_of_its_oxygens_on_Hf": 0.67}}, "Si_O_Si_bridges": 45, "oxygens_on_one_Si": 6, "O_O_bonds": 0}, "structure_from_the_learned_potentials": {"cell_angstrom": [10.5, 10.5, 30.0], "elements": "O Si O O O Si Si Si Si O O Si O O Si O O Si O O O Si O O O O O Si Si Si O O O O O Si O Si O Si O O O Si Si O O O Si Si O O Si O Si O O O O O O Si O O Si O O O O O O Si Hf O O Hf O Hf O Hf O O Hf O Hf O O O O O Hf Hf Hf O O Hf O O O Hf O Hf O Hf O O O O Hf Hf Hf Hf O Hf O O O Hf O O O O O Hf O Hf O O O O Hf O O O O Hf O O O O O Hf O O Al Al Al O O O O Al Al Al O O Al O O Al O O O O O O Al O O O O Al Al Al", "tags": "000101101000011110101101111000110100010111000001100111101000011001010111222211211122221111112221221122221111221112222112212122111112211121222211111111111111111111111111111111", "positions_angstrom": [[9.705, 2.914, 5.556], [5.353, 4.503, 6.966], [2.316, 9.972, 6.08], [5.974, 3.844, 10.904], [0.91, 6.389, 7.896], [9.648, 7.23, 12.407], [4.122, 1.429, 13.485], [0.956, 6.766, 6.297], [2.082, 7.38, 11.753], [6.154, 0.969, 8.162], [7.594, 1.298, 5.994], [10.492, 2.656, 8.706], [0.578, 3.699, 7.61], [7.311, 8.674, 10.672], [4.744, 2.831, 11.138], [1.609, 7.356, 10.206], [2.397, 10.174, 10.322], [9.18, 1.547, 6.332], [4.969, 10.052, 10.443], [6.654, 5.392, 6.587], [0.729, 4.306, 11.961], [3.599, 9.829, 11.327], [1.204, 1.643, 9.084], [10.005, 1.782, 16.142], [8.216, 0.288, 11.993], [6.372, 2.39, 17.08], [8.567, 3.861, 12.266], [7.882, 5.614, 7.592], [3.874, 9.891, 6.617], [2.011, 6.292, 9.082], [0.694, 7.726, 12.5], [6.488, 6.278, 10.266], [5.508, 2.968, 6.449], [2.668, 5.924, 12.155], [10.183, 0.298, 5.983], [0.75, 9.684, 6.546], [4.953, 0.424, 5.914], [7.762, 7.265, 9.977], [9.308, 1.839, 7.931], [2.202, 4.592, 11.371], [10.411, 10.294, 10.697], [3.328, 3.488, 11.521], [0.666, 5.363, 5.474], [6.073, 1.426, 6.596], [3.725, 6.947, 6.779], [9.153, 5.271, 6.748], [5.13, 4.514, 8.588], [2.106, 4.844, 9.762], [9.94, 3.409, 11.552], [10.303, 4.247, 6.289], [4.221, 5.457, 6.322], [9.836, 3.404, 9.952], [1.055, 0.057, 9.548], [3.47, 0.223, 12.65], [6.316, 4.785, 9.67], [3.804, 10.355, 8.181], [10.317, 1.96, 12.081], [2.442, 7.147, 5.843], [4.506, 8.368, 6.542], [0.769, 9.697, 8.179], [0.193, 8.203, 6.08], [7.506, 9.331, 12.192], [6.352, 9.443, 13.314], [7.91, 7.113, 8.243], [4.909, 0.551, 9.131], [10.314, 10.484, 13.584], [7.689, 4.542, 8.814], [4.462, 1.947, 9.821], [3.37, 6.848, 8.376], [2.926, 2.403, 13.943], [9.097, 6.805, 10.875], [9.838, 0.434, 12.103], [0.928, 6.519, 24.088], [0.919, 2.517, 22.52], [0.927, 5.042, 22.704], [4.426, 1.265, 24.1], [9.733, 3.609, 20.873], [8.278, 4.684, 14.002], [2.677, 5.368, 24.52], [0.716, 2.084, 20.395], [4.524, 3.53, 15.803], [2.553, 9.586, 16.896], [6.175, 3.928, 22.994], [6.178, 0.116, 24.526], [0.924, 1.262, 24.1], [7.924, 10.295, 22.706], [5.354, 10.037, 16.605], [4.382, 3.497, 18.824], [9.502, 6.109, 13.572], [0.514, 3.119, 18.629], [8.115, 7.68, 20.328], [4.392, 2.083, 20.358], [7.926, 6.518, 24.09], [4.422, 7.766, 22.512], [0.926, 10.297, 22.698], [9.565, 4.79, 19.089], [2.674, 2.558, 24.474], [7.921, 2.518, 22.514], [6.589, 5.486, 14.644], [7.755, 2.189, 20.476], [6.178, 7.808, 24.468], [7.925, 1.266, 24.098], [4.427, 10.293, 22.711], [2.676, 3.926, 22.998], [9.844, 6.383, 20.384], [2.564, 1.132, 20.574], [2.663, 8.97, 20.831], [4.793, 5.976, 19.453], [6.175, 9.18, 22.996], [9.675, 9.182, 22.984], [4.587, 1.476, 16.814], [2.97, 4.946, 19.415], [6.169, 3.687, 20.844], [4.426, 6.513, 24.095], [2.669, 7.811, 24.465], [9.668, 2.562, 24.476], [7.921, 7.768, 22.505], [2.52, 10.11, 19.083], [4.05, 8.612, 18.703], [9.677, 5.373, 24.518], [4.425, 5.042, 22.705], [2.681, 6.439, 20.717], [9.676, 7.813, 24.455], [4.401, 7.708, 20.402], [4.422, 2.514, 22.515], [2.674, 9.179, 22.99], [6.248, 8.454, 20.774], [7.881, 3.288, 15.42], [9.402, 1.043, 20.559], [8.414, 0.58, 18.007], [0.973, 7.494, 20.372], [9.677, 0.118, 24.516], [6.176, 5.366, 24.518], [7.636, 5.936, 19.477], [4.108, 0.853, 18.66], [6.24, 4.597, 18.934], [2.671, 0.116, 24.519], [9.777, 8.963, 20.807], [7.925, 5.045, 22.703], [0.928, 7.767, 22.501], [6.173, 2.559, 24.469], [9.674, 3.93, 22.999], [7.999, 3.403, 18.839], [1.056, 8.49, 18.673], [9.767, 0.264, 15.176], [1.044, 8.622, 16.857], [2.849, 3.303, 15.397], [0.67, 0.475, 18.962], [1.213, 7.11, 16.118], [6.134, 1.113, 20.466], [1.416, 4.134, 16.054], [6.253, 6.789, 15.937], [0.862, 2.579, 16.966], [8.109, 1.844, 16.676], [8.543, 8.738, 18.658], [8.66, 8.404, 12.873], [4.156, 8.754, 16.933], [2.532, 2.0, 16.652], [5.216, 2.08, 12.478], [8.279, 9.414, 17.002], [1.287, 5.643, 18.594], [3.357, 8.341, 11.9], [7.915, 0.305, 15.529], [4.649, 7.372, 16.075], [2.578, 3.649, 20.822], [7.228, 8.324, 15.996], [9.534, 10.242, 19.293], [5.014, 0.919, 14.757], [9.61, 5.213, 17.172], [6.355, 5.328, 17.07], [10.031, 9.456, 16.358], [6.311, 9.954, 15.019], [6.231, 3.95, 15.928], [0.763, 5.639, 16.796]]}, "structure_after_r2SCAN": {"cell_angstrom": [10.5, 10.5, 30.0], "elements": "O Si O O O Si Si Si Si O O Si O O Si O O Si O O O Si O O O O O Si Si Si O O O O O Si O Si O Si O O O Si Si O O O Si Si O O Si O Si O O O O O O Si O O Si O O O O O O Si Hf O O Hf O Hf O Hf O O Hf O Hf O O O O O Hf Hf Hf O O Hf O O O Hf O Hf O Hf O O O O Hf Hf Hf Hf O Hf O O O Hf O O O O O Hf O Hf O O O O Hf O O O O Hf O O O O O Hf O O Al Al Al O O O O Al Al Al O O Al O O Al O O O O O O Al O O O O Al Al Al", "tags": "000101101000011110101101111000110100010111000001100111101000011001010111222211211122221111112221221122221111221112222112212122111112211121222211111111111111111111111111111111", "positions_angstrom": [[9.705, 2.914, 5.556], [5.353, 4.503, 6.966], [2.316, 9.972, 6.08], [6.177, 3.741, 10.842], [0.91, 6.389, 7.896], [9.546, 7.162, 12.402], [4.19, 1.304, 13.29], [0.956, 6.766, 6.297], [1.989, 7.348, 11.748], [6.154, 0.969, 8.162], [7.594, 1.298, 5.994], [10.492, 2.656, 8.706], [0.578, 3.699, 7.61], [7.339, 8.685, 10.527], [4.882, 2.827, 11.059], [1.534, 7.325, 10.2], [2.406, 10.206, 10.323], [9.18, 1.547, 6.332], [4.986, 10.016, 10.406], [6.654, 5.392, 6.587], [0.959, 4.066, 12.015], [3.612, 9.725, 11.256], [1.204, 1.643, 9.084], [9.804, 1.471, 16.003], [8.245, 0.259, 11.9], [6.104, 2.062, 17.04], [8.958, 3.533, 12.683], [7.882, 5.614, 7.592], [3.874, 9.891, 6.617], [2.011, 6.292, 9.082], [0.594, 7.683, 12.491], [6.438, 6.281, 10.235], [5.508, 2.968, 6.449], [2.589, 5.928, 12.218], [10.183, 0.298, 5.983], [0.75, 9.684, 6.546], [4.953, 0.424, 5.914], [7.748, 7.23, 9.939], [9.308, 1.839, 7.931], [2.329, 4.588, 11.37], [10.394, 10.071, 10.599], [3.635, 3.712, 11.486], [0.666, 5.363, 5.474], [6.073, 1.426, 6.596], [3.725, 6.947, 6.779], [9.153, 5.271, 6.748], [5.13, 4.514, 8.588], [2.136, 4.85, 9.774], [10.145, 3.217, 11.625], [10.303, 4.247, 6.289], [4.221, 5.457, 6.322], [9.879, 3.379, 10.024], [1.059, 0.043, 9.531], [3.56, 0.005, 12.643], [6.332, 4.775, 9.657], [3.804, 10.355, 8.181], [10.608, 1.703, 11.863], [2.442, 7.147, 5.843], [4.506, 8.368, 6.542], [0.769, 9.697, 8.179], [0.193, 8.203, 6.08], [7.485, 9.317, 12.038], [6.245, 9.405, 13.056], [7.91, 7.113, 8.243], [4.909, 0.551, 9.131], [10.272, 10.333, 13.498], [7.689, 4.542, 8.814], [4.444, 1.952, 9.789], [3.37, 6.848, 8.376], [2.937, 2.271, 13.548], [9.029, 6.721, 10.876], [9.881, 0.277, 11.989], [0.734, 5.808, 23.588], [0.726, 1.806, 22.02], [0.734, 4.331, 22.204], [4.232, 0.554, 23.6], [9.55, 3.014, 20.304], [8.542, 4.504, 14.347], [2.484, 4.657, 24.02], [0.62, 1.49, 19.952], [4.368, 3.316, 15.578], [2.311, 9.125, 16.513], [5.982, 3.217, 22.494], [5.984, -0.594, 24.026], [0.731, 0.551, 23.6], [7.73, 9.584, 22.206], [5.023, 9.662, 16.167], [4.021, 2.746, 18.343], [9.381, 6.056, 13.569], [0.746, 2.739, 18.258], [7.878, 7.003, 19.835], [4.271, 1.38, 19.925], [7.733, 5.807, 23.591], [4.229, 7.055, 22.012], [0.732, 9.586, 22.198], [9.388, 4.25, 18.611], [2.481, 1.848, 23.974], [7.728, 1.807, 22.014], [6.645, 5.158, 14.389], [7.642, 1.433, 19.87], [5.985, 7.097, 23.968], [7.732, 0.556, 23.598], [4.233, 9.582, 22.211], [2.482, 3.216, 22.498], [9.597, 5.756, 19.988], [2.411, 0.446, 20.192], [2.457, 8.24, 20.347], [4.459, 5.164, 18.943], [5.982, 8.469, 22.496], [9.482, 8.472, 22.484], [4.377, 1.152, 16.573], [2.576, 4.178, 18.889], [6.021, 2.949, 20.252], [4.233, 5.802, 23.595], [2.476, 7.1, 23.965], [9.475, 1.852, 23.976], [7.728, 7.057, 22.005], [2.334, 9.484, 18.679], [3.809, 7.933, 18.204], [9.484, 4.662, 24.018], [4.232, 4.331, 22.205], [2.418, 5.698, 20.191], [9.483, 7.102, 23.955], [4.153, 6.936, 19.863], [4.229, 1.803, 22.015], [2.481, 8.468, 22.49], [6.003, 7.682, 20.255], [7.619, 2.911, 15.292], [9.332, 0.406, 20.268], [8.154, 0.141, 17.922], [0.761, 6.835, 19.868], [9.484, -0.592, 24.016], [5.983, 4.656, 24.019], [7.472, 5.205, 18.989], [3.937, 0.165, 18.276], [5.978, 3.877, 18.368], [2.478, -0.595, 24.019], [9.58, 8.297, 20.361], [7.732, 4.334, 22.203], [0.735, 7.056, 22.002], [5.979, 1.848, 23.969], [9.481, 3.219, 22.499], [8.044, 2.745, 18.197], [0.759, 8.0, 18.255], [9.529, -0.009, 15.006], [0.785, 8.229, 16.446], [2.762, 3.036, 15.03], [0.507, -0.035, 18.53], [0.984, 6.735, 15.685], [5.998, 0.393, 20.058], [1.32, 3.783, 15.711], [6.082, 6.476, 15.56], [0.792, 2.191, 16.572], [7.921, 1.63, 16.615], [8.337, 8.195, 18.269], [8.559, 8.364, 12.816], [3.916, 8.3, 16.44], [2.401, 1.599, 16.156], [5.306, 1.939, 12.32], [8.035, 9.034, 16.719], [0.876, 5.244, 18.185], [3.317, 8.245, 11.795], [7.716, 0.024, 15.421], [4.444, 6.957, 15.55], [2.369, 2.966, 20.39], [7.008, 8.001, 15.707], [9.433, 9.608, 18.976], [5.072, 0.891, 14.604], [9.408, 4.663, 16.447], [6.141, 5.017, 16.732], [9.783, 9.112, 16.096], [6.144, 9.786, 14.754], [6.053, 3.739, 15.445], [0.579, 5.27, 16.363]]}, "run_times": ["melt and quench of 2 cells with the learned potential PET-MAD, 64 runs (174 atoms): 3,056 to 6,190 s each on 4 vCPUs (AMD EPYC).", "r²SCAN relaxation, 128 runs (174 atoms): 103 to 1,002 s each on 16 vCPUs (AMD EPYC, Intel Xeon).", "HSE06 single point, 4 runs (174 atoms): 357 to 930 s each on 16 vCPUs (AMD EPYC, Intel Xeon)."]}